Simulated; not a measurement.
{"formula": "CsPdTe", "space_group": "C2/m", "property": "optical response and colour of a metal", "method": {"name": "r²SCAN+rVV10", "program": "dft", "known_error": "In our tests on 21 metals, its reflectance near 633 nm missed the measured one by 4 percentage points in the median, but by 19 to 28 in copper, TiN and AuAl₂, and in an earlier test by 38 in VN."}, "notes": ["The spectrum is that of independent particles, without local fields or spin–orbit coupling. The free electrons' damping isn't calculated, but taken as 0.1 eV. The transitions between bands are smeared by 0.1 eV, and their lifetimes, which would smooth peaks and dips, are left out.", "A reflectance is a flat surface's at normal incidence, and the colour is that of its mirror reflection in daylight. They and ε are means over polarisations. The film is free-standing and has that mean ε, and the sunlight is AM1.5G. The sphere is far smaller than the wavelength, and a value for a range is a mean over photon energy. The dip is the lowest clear local minimum from 390 to 750 nm, and its place is only rough.", "The lowest plasmon is taken as the first energy at which ε₁ rises through zero with an ε₂ under 2, or under 5 if that zero is sharp. The strongest peak of energy loss can lie far higher."], "values": {"unscreened_plasma_energy_of_free_electrons_eV": 2.82, "least_unscreened_plasma_energy_over_polarisations_eV": 0.19, "polarisation_of_plasmon_and_onset": "in the direction in which the crystal conducts best", "lowest_plasmon_eV": 2.11, "interband_onset_eV": null, "width_of_clear_window_above_plasmon_eV": 0.0, "reflectance_percent": {"450 nm": 22, "550 nm": 15, "633 nm": 25, "650 nm": 27}, "permittivity_at_633_nm": {"ε1": 3.5, "ε2": 2.1}, "dip_in_reflectance": {"wavelength_nm": 530, "reflectance_percent": 15}, "interband_ε2": {"0.5 eV": 0.89, "0.75 eV": 2.6, "1 eV": 3.0, "1.25 eV": 1.7, "1.5 eV": 0.97, "2 eV": 1.8, "3 eV": 3.4, "5 eV": 4.8}, "colour_CIELAB": {"L*": 49, "a*": 15, "b*": -8, "C*": 17}, "sunlight_absorbed_by_an_opaque_piece_percent": 70, "daylight_through_a_10_nm_film_percent": 83, "width_of_hyperbolic_range_eV": 1.53, "absorption_of_a_small_sphere_in_water_um2_per_um3": {"400 to 700 nm": 9.4, "700 to 1350 nm": 11}, "mean_interband_ε2_from_800_to_2500_nm": 2.0}, "structure": {"cell": {"a": 14.124, "b": 4.632, "c": 6.77, "beta": 107.48}, "sites": [["Cs", "4i", 0.1046, 1, 0.2935], ["Pd", "4i", 0.2085, 1, 0.8954], ["Te", "4i", 0.3731, 1, 0.2206]], "relaxed_in": "r²SCAN+rVV10", "starting_structure": "a calculated one from the Open Quantum Materials Database"}, "ground_state": {"method": "r²SCAN+rVV10", "program": "dft", "energy_above_hull_meV_per_atom": 16, "magnetic_order": "none"}, "notes_on_the_results": {"notes": ["The free electrons' plasma energy is 2.82 eV (4.4 along b, 2.0 at 52° from a and 0.2 at 35° from c). The plasmon is given for light polarised in the direction in which the crystal conducts best. With the transitions between bands, the lowest plasmon lies at 2.11 eV, where that polarisation's ε₁ rises through zero and ε₂, with the free electrons' part, is 1.3.", "Up to 8 eV, the mean ε₂ of the transitions between bands has local peaks of 3.3 at 0.9 eV, 2.2 at 1.9 eV, 5.5 at 3.6 eV and 6.5 at 4.7 eV. For light polarised in the direction in which the crystal conducts best, the ε₂ of the transitions between bands is already over 1 at 0.3 eV, the lowest energy that is looked at, so no onset is given. But it falls under 1 higher up. Counting only energies below 5 eV, it stays there longest from 2.21 eV, and that stretch ends at 2.68 eV. It is over 1 at the plasmon, so no clear window, in which it would stay under 1, opens there.", "At 633 nm, by axis, ε is −0.84 + 1.7i along b, 5.6 + 0.24i at 30° from c and 5.7 + 4.4i at 47° from a. Depending on the polarisation, the reflectance runs from 17 to 33%, a contrast of 17 points by the unrounded values.", "Between 0.5 and 5 eV, a small sphere of it in water absorbs with its most prominent peak at 1.70 eV, where its cross-section for each volume is 30 μm² per μm³ and ε is −3.1 + 2.0i for the polarisation that absorbs most. By 5 eV that cross-section has risen further, to 56. The sphere's plasmon needs ε₁ near −3.5 and a small ε₂.", "From 0.3 eV, the lowest energy that is looked at, to 1.83 eV the crystal is hyperbolic: ε₁ is negative for one polarisation and positive for another, and in both larger in size than ε₂. The loss matters least at 0.52 eV, where ε is −59 + 14i along b and 4.9 + 0.13i at 35° from c. Its upper end is set by the negative ε₁, and just beyond it ε is −1.7 + 1.7i along b.", "The remaining notes are on the crystal's structure and ground state.", "The crystal's relaxation began in space group P-1 with 6 atoms in the primitive cell, and ended within 0.03 Å of the higher symmetry of space group C2/m."]}, "run_times": {"this_property": ["r²SCAN+rVV10 single point with independent-particle optics (6 atoms, 320 k-points, 111 bands, k·p interpolation between the k-points): 43 s on 16 vCPUs (AMD EPYC)."]}}